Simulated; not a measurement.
{"formula": "MoNi9In2", "space_group": "P4/mmm", "property": "plasma frequency and Fermi velocity", "method": {"name": "r²SCAN", "program": "The DFT code and BoltzTraP2 26.3.1", "known_error": "In our tests on 28 metals, its plasma frequencies missed the measured ones by 13% in the median and were mostly too high, most of all in the magnets Fe and FeSn, at 1.7 and 2.6 times the measured."}, "notes": ["BoltzTraP2 interpolated the bands from 889 irreducible k-points. The sums over the Fermi surface are at 300 K, without spin–orbit coupling. The plasma frequency is Drude's, unscreened. All electrons are taken to have one mean free path λ, which isn't calculated. Correlations that make electrons heavier are left out."], "values": {"plasma_frequency_eV": 2.18, "rms_fermi_velocity_1e5_m_per_s": 2.72, "resistivity_times_mean_free_path_1e-16_ohm_m2": 32.3, "lowest_plasma_frequency_eV": 1.54, "highest_plasma_frequency_eV": 2.44, "resistivity_times_mean_free_path_along_best_axis_1e-16_ohm_m2": 25.9, "resistivity_times_mean_free_path_along_worst_axis_1e-16_ohm_m2": 63.6}, "structure": {"cell": {"a": 3.658, "c": 10.965}, "sites": [["Mo", "1a", 0, 0, 0], ["Ni", "1c", 0.5, 0.5, 0], ["Ni", "2e", 0, 0.5, 0.5], ["Ni", "2h", 0.5, 0.5, 0.3285], ["Ni", "4i", 0, 0.5, 0.1549], ["In", "2g", 0, 0, 0.3318]], "relaxed_in": "r²SCAN", "starting_structure": "a calculated one, made by putting other elements into a structure from the Materials Project or the Crystallography Open Database and relaxing it with the learned potential PET-OMat"}, "ground_state": {"method": "r²SCAN", "program": "dft", "energy_above_hull_meV_per_atom": 33, "magnetic_order": "none"}, "notes_on_the_results": {"notes": ["The plasma frequency is 2.44 eV in the ab plane and 1.54 along c, with a root mean square of 2.18. On their own k-mesh, these sums have 0.30 states per eV and atom at the Fermi level.", "The resistivity times λ is 25.9 × 10⁻¹⁶ Ω m² in the ab plane and 63.6 along c, with a harmonic mean of 32.3."]}, "run_times": {"this_property": ["r²SCAN single point with band energies (12 atoms, 288 k-points, bands at 60 k-points): 18 s on 4 vCPUs (AMD EPYC).", "r²SCAN single point with band energies, 7 runs (12 atoms, 288 k-points): from 15 s (bands at 140 k-points) to 25 s (bands at 320 k-points) on 16 vCPUs (AMD EPYC), summing to 2.2 min.", "BoltzTraP2, band interpolation and Boltzmann transport, 4 runs (12 atoms, 13 bands): from 4 s (60 irreducible k-points) to 8 s (889 irreducible k-points) on 4 vCPUs (AMD EPYC), summing to 21 s.", "Together these used 38 vCPU-minutes."]}}